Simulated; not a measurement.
{"formula": "Co2NiPd6", "space_group": "C2/m", "property": "band gap", "method": {"name": "HSE06, without phonons or spin–orbit coupling", "program": "dft", "known_error": "In our tests HSE06 closed several narrow gaps, of up to 0.3 eV, and an optical one of 0.75 eV. A zero can also be false where the real crystal has a lower symmetry."}, "notes": ["The remaining notes are on the crystal's structure and ground state.", "r²SCAN puts the magnetic metals Cr, Fe and Co too low in energy beside many of their compounds, so one that has been made can seem unstable, most of all where that element is among its competing phases.", "r²SCAN can give a metal moments that are too large, or that the real one lacks, and can choose the wrong order."], "caution": "The crystal's structure or ground state is in some doubt; see the notes after the results.", "structure": {"cell": {"a": 13.739, "b": 2.736, "c": 8.015, "beta": 123.79}, "sites": [["Co", "4i", 0.3286, 0, 0.6591], ["Ni", "2a", 0, 0, 0], ["Pd", "4i", 0.0057, 0, 0.3258], ["Pd", "4i", 0.331, 0, 0.3382], ["Pd", "4i", 0.338, 0, 0.9921]], "relaxed_in": "r²SCAN", "starting_structure": "a calculated one from the Alexandria database"}, "values": {"band_gap_eV": 0.0}, "ground_state": {"method": "r²SCAN", "program": "dft", "energy_above_hull_meV_per_atom": 33, "band_gap_eV": 0.0, "magnetic_order": "ferromagnetic"}, "notes_on_the_results": {"notes": ["Neither spin has a gap at the Fermi level in HSE06.", "The remaining notes are on the crystal's structure and ground state.", "The crystal lies 33 meV per atom above another structure of this formula, one built by analogy with a form of Fe₂NiPd₆, in space group Fmmm."]}, "run_times": {"this_property": ["HSE06 single point with band energies (9 atoms, 120 k-points, bands at 11 k-points, spin-polarised): 2.5 min on 16 vCPUs (Intel Xeon).", "HSE06 single point (9 atoms, 120 k-points, spin-polarised): 84 s on 16 vCPUs (Intel Xeon).", "Together these used 63 vCPU-minutes."]}}